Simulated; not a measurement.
{"material": "amorphous In₁₅S₈₅", "nominal_atomic_percent": {"In": 15.0, "S": 85.0}, "how_its_cells_were_made": "A learned potential (a NEP) cooled 6 melts of about 100 atoms (starting temperature 1200 K) at 0.7 to 2.1 K/ps, under 0.3 GPa, and another, PET-MAD, annealed them. VASP, in r²SCAN+rVV10 without spin, then relaxed each glass's atoms and volume at 0 K. The melts were cooled under a load, which was chosen to bring six trial glasses near their measured densities. So fast a quench leaves more disorder than a real glass has, and the composition may really crystallise or unmix.", "cell": "Number 2 of 6. One cell's values scatter about the glass's.", "atoms_in_the_cell": {"In": 14, "S": 83}, "structure": {"method": "A learned potential's quench, last relaxed in r²SCAN+rVV10 by our DFT code.", "cubic_cell_side_angstrom": 13.711, "positions_angstrom": {"In": [[2.34, 6.81, 0.11], [1.88, 8.29, 10.75], [7.9, 6.93, 3.23], [11.01, 5.49, 5.52], [12.76, 7.15, 12.56], [1.38, 5.11, 5.49], [0.34, 8.08, 6.84], [7.63, 7.99, 6.75], [10.41, 7.74, 9.16], [6.12, 9.42, 9.47], [13.23, 6.02, 2.46], [10.97, 9.61, 5.17], [3.96, 7.27, 7.22], [7.72, 4.17, 6.39]], "S": [[12.46, 4.11, 10.03], [6.48, 1.19, 2.47], [5.26, 7.47, 12.28], [0.14, 10.32, 5.46], [12.94, 2.23, 4.65], [4.06, 4.02, 12.67], [9.81, 11.99, 6.19], [3.59, 8.75, 12.59], [2.62, 1.46, 0.72], [9.69, 13.35, 12.13], [5.68, 2.47, 3.88], [7.71, 10.26, 1.39], [10.66, 6.79, 11.35], [6.97, 2.49, 13.1], [3.41, 13.33, 1.1], [0.3, 7.93, 1.01], [9.74, 10.4, 0.99], [3.71, 11.03, 5.05], [4.78, 11.31, 10.34], [5.44, 9.29, 7.09], [1.27, 4.5, 3.17], [6.61, 12.7, 13.2], [5.39, 7.05, 3.5], [11.81, 9.03, 7.57], [10.08, 1.29, 5.98], [10.31, 11.94, 2.25], [10.44, 4.19, 0.99], [11.75, 7.29, 3.98], [8.86, 7.19, 0.94], [4.29, 12.2, 8.57], [2.58, 0.37, 4.48], [3.04, 12.1, 13.21], [12.13, 13.05, 8.85], [8.8, 4.84, 4.18], [0.82, 1.59, 1.76], [0.16, 11.9, 8.6], [2.09, 1.29, 6.23], [5.65, 0.03, 8.27], [10.57, 11.62, 11.44], [11.83, 11.15, 3.32], [2.33, 7.39, 5.3], [9.63, 2.38, 9.98], [8.51, 9.35, 8.75], [1.17, 6.09, 11.6], [0.11, 2.76, 9.28], [13.2, 5.58, 6.98], [7.51, 12.96, 8.12], [0.71, 11.91, 6.65], [2.16, 8.87, 8.45], [6.9, 3.38, 8.81], [7.71, 13.19, 11.56], [8.56, 8.95, 4.65], [0.48, 0.38, 11.49], [6.07, 6.04, 6.31], [7.75, 2.31, 1.28], [2.85, 10.37, 3.31], [11.15, 3.01, 11.18], [6.72, 10.63, 13.35], [11.53, 3.4, 3.9], [5.46, 7.16, 10.27], [10.28, 3.03, 6.94], [12.31, 4.88, 0.39], [2.91, 5.3, 8.48], [4.44, 9.97, 2.05], [13.4, 9.5, 11.41], [8.27, 3.96, 10.1], [3.92, 3.68, 7.84], [3.1, 3.15, 5.99], [13.37, 0.1, 0.97], [11.94, 0.6, 5.56], [6.56, 2.02, 5.66], [7.84, 12.14, 6.16], [1.27, 2.16, 10.88], [13.56, 11.02, 12.84], [12.69, 0.79, 12.88], [6.08, 4.34, 12.74], [8.97, 5.31, 0.16], [10.61, 11.79, 9.38], [3.3, 4.65, 0.76], [1.59, 10.76, 0.17], [4.63, 7.93, 1.81], [9.45, 6.11, 7.45], [4.3, 12.96, 4.69]]}}, "density": {"method": "The volume that VASP's r²SCAN+rVV10 gave after the learned potential's quench.", "known_error": "It was about 4% under the measured density in 32 chalcogenide glasses and films.", "g_per_cm3": 2.75}, "thermal_conductivity": {"method": "Calculated by the harmonic theory of Allen and Feldman, in r²SCAN+rVV10 without spin, by our plane-wave PAW DFT code. That relaxed the cell's atoms again at its volume, to 0.003 eV/Å, and found its force constants by perturbation theory, at 300 eV and Γ. They were interpolated to 4×4×4 wavevectors. The long-ranged forces of the Born charges are left out in this cell, where the filled and empty levels at that k-point, which may be a defect's, lie within 0.5 eV, and the levels there are smeared by 0.05 eV. A mode's diffusivity sums its couplings to the others by the heat flux, and we gave that sum's delta function a Gaussian's standard deviation of 0.65 meV, which is four spacings of the lower half of the modes. The modes have Bose–Einstein statistics, and the structure is frozen at every temperature. Anharmonicity, the long free paths of sound waves, any electrons' heat and a film's interfaces are left out.", "known_error": "It usually reads low, and it failed its check on changes. For about 35 chalcogenide glasses and films at room temperature, it gave a median of about 0.75 of the measured value, and 0.6 to 1.15 for eight in ten. Most bulk selenides read about 0.7, as did Ge₂Sb₂Te₅, the best-measured film, while one laboratory's films and two Te-rich glasses mostly read high. It followed the changes among bulk Ge–Ga–Se glasses, but among like tellurides it did worse than assuming none. Other temperatures are unchecked, and many such glasses soften or crystallise below 600 K.", "cautions": ["Some of these results are doubtful; see the notes after them."], "at_300_k_w_per_m_k": 0.179, "along_x_y_and_z_at_300_k_w_per_m_k": [0.188, 0.176, 0.171], "by_temperature_w_per_m_k": {"100 K": 0.155, "150 K": 0.168, "200 K": 0.174, "250 K": 0.177, "300 K": 0.179, "400 K": 0.181, "500 K": 0.181, "600 K": 0.182}, "notes_on_the_results": {"cautions": ["In this cell, some interpolated modes away from Γ are imaginary, and are left out."]}}, "notes_on_the_results": {"remarks": ["1 of the 6 melts showed Bragg peaks at first, and ended amorphous only when cooled again, faster."]}, "run_times": ["r²SCAN+rVV10 relaxation, perturbation theory and Allen–Feldman sums in our DFT code (97 atoms): 485 s on 16 vCPUs (AMD EPYC)."]}